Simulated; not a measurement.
{"formula": "DyPaN2Se", "space_group": "I4mm", "property": "refractive index and optical absorption", "method": {"name": "r²SCAN by independent particles, moved to HSE06's gap, without excitons, local fields, phonons or spin–orbit coupling", "program": "our DFT code", "known_error": "We have no test with 4f electrons held in the core, and in our tests on 54 other crystals with direct gaps over 1.2 eV, it missed the refractive index measured below the gap by 3% on average."}, "notes": ["The onsets share the error of HSE06's gap. In our three tests on gaps that end in an empty f level, HSE06 without spin–orbit coupling lay 0 to 1.1 eV above the measured optical gap.", "The remaining notes are on the crystal's structure and ground state.", "Few compounds of Pa have been made, so a missing competing phase is likelier than usual.", "Dy is calculated as trivalent, with its 4f electrons held in the core, so their moment and levels are left out. Its PAW file is pslibrary's, regenerated with an added f projector that was set by agreement with VASP.", "The gap in r²SCAN is typically 20 to 30% too narrow, by our tests.", "With spin–orbit coupling a gap in r²SCAN is usually too narrow, so it needn't be nearer the real one than the gap without.", "The ground state's values with spin–orbit coupling are our DFT code's without it, plus the changes that VASP finds in r²SCAN, since our DFT code can't add it with our PAW files that hold 4f electrons in the core."], "caution": "Some of these results are doubtful; see the notes after them.", "values": {"refractive_index_at_long_wavelengths": 2.87, "electronic_permittivity": 8.25, "refractive_index_at_589_nm": 3.17, "refractive_index_at_589_nm_by_polarisation": {"across c": 3.28, "along c": 2.92}, "birefringence_at_long_wavelengths": 0.272, "birefringence_at_589_nm": 0.363, "abbe_number": null, "onset_of_direct_absorption_at_1_per_μm_eV": 2.66, "onset_above_band_gap_eV": 0.08, "onset_of_direct_absorption_at_10_per_μm_eV": 2.98, "direct_absorption_at_589_nm_per_μm": 0, "efficiency_of_an_ideal_solar_cell_0.5_μm_thick_by_direct_absorption_percent": 9.2}, "structure": {"cell": {"a": 3.884, "c": 12.131}, "sites": [["Dy", "2a", 0, 0, 0], ["Pa", "2a", 0, 0, 0.3198], ["N", "4b", 0, 0.5, 0.4002], ["Se", "2a", 0, 0, 0.6563]], "relaxed_in": "r²SCAN", "starting_structure": "a calculated one from the Alexandria database"}, "ground_state": {"method": "r²SCAN", "program": "our DFT code", "energy_above_hull_meV_per_atom": 0, "magnetic_order_without_4f_moments": "none"}, "notes_on_the_results": {"notes": ["Every transition is moved up by 0.61 eV, which makes the least direct gap 2.64 eV, as in HSE06. The band gap in HSE06 is 2.57 eV, and without phonons nothing is absorbed between the two.", "The transition across r²SCAN's least direct gap, at Γ, is weak: its Kane energy 2|p|²/m is 0.77 eV, as a mean over polarisations (1.2 across c and 0.00 along c). That is summed over the 2 transitions within about 0.03 eV of the lowest. The first transition at that point whose mean Kane energy is 1 eV or more lies 0.48 eV higher.", "Some polarisation reaches 1 per μm at 2.65 eV, and at 2.96 eV all of them do, a spread of 0.32 eV. By axis, it is first reached at 2.65 eV across c and 2.96 eV along c.", "Up to 10 eV, the mean ε₂, smoothed by 0.1 eV, has a peak of 12 at 3.8 eV.", "The mean index rises by 0.3420 from 656 to 486 nm, for an Abbe number of 6.3, which doesn't count, since the crystal absorbs at or near those wavelengths.", "Sunlight (AM1.5G) offers 5.3 mA/cm² above the band gap of 2.57 eV, of which a film 500 nm thick on a mirror, with no reflection at its front, absorbs 4.4 by direct transitions. With only the radiative loss of a perfect absorber with that gap, a film's efficiency would be 9.2%.", "If p, d or f levels of Pa form a band edge, spin–orbit coupling mixes them, which can brighten a weak or forbidden transition, though not one that parity forbids, and can shrink the spread between polarisations. The 4f electrons of Dy are held in the core, so every transition from or to them is missing, and the real crystal can absorb light below these onsets. r²SCAN misplaces the f levels of Pa, so the transitions from or to them are unreliable.", "Spin–orbit coupling, which is left out, narrows the least direct gap by an estimated 0.24 eV, and may move the onsets by as much.", "The remaining notes are on the crystal's structure and ground state.", "The ground state's band edges weren't searched for again with spin–orbit coupling, so its gap with that may be too wide."]}, "run_times": {"this_property": ["Our DFT code, HSE06 single point with band energies (5 atoms, 147 k-points, bands at 7 k-points): 83 s on 16 vCPUs (Intel Xeon).", "Our DFT code, r²SCAN single point with independent-particle optics (5 atoms, 200 k-points, 100-point k-mesh for the optics, 61 bands, k·p interpolation between the k-points): 25 s on 4 vCPUs (Intel Xeon).", "Our DFT code, r²SCAN single point with independent-particle optics (5 atoms, 200 k-points, 1 k-point for the optics, 26 empty bands): 11 s on 4 vCPUs (Intel Xeon).", "Together these used 25 vCPU-minutes."]}}